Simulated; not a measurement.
{"formula": "Ba3Mn2Ge4O14", "space_group": "C2", "property": "band gap and magnetic moments under pressure", "method": {"name": "r²SCAN+U (U = 1.7 eV on Mn), from cells of slightly less and more volume with the shape and atoms relaxed, at 0 K", "program": "dft", "known_error": "In our tests of r²SCAN on nine mostly stiff crystals without moments, the gap's dE/d ln V was on average 1.0 eV from the measured one and its dE/dP 7 meV per GPa, though a soft crystal's error per GPa can be many times that, and those tests say nothing of a magnet's slopes."}, "notes": ["The remaining notes are on the crystal's structure and ground state.", "In our tests on oxides, the gap in r²SCAN with a U missed measured ones by 0.5 eV on average, and was about as often too wide as too narrow.", "r²SCAN+U can choose the wrong magnetic order, or give one to a crystal that really has none."], "caution": "Some of these results are doubtful; see the notes after them.", "values": {"gap_slope_with_pressure_meV_per_GPa": 10.4, "gap_slope_with_log_volume_eV": -0.96, "least_direct_gap_slope_with_log_volume_eV": -0.89, "log_moment_slope_with_log_volume": 0.12, "hydrostatic_bulk_modulus_GPa": 92.6}, "structure": {"cell": {"a": 15.162, "b": 8.155, "c": 5.404, "beta": 93.54}, "sites": [["Ba", "2a", 0, 0, 0], ["Ba", "4c", 0.2044, 0.6716, 0.9851], ["Mn", "2a", 0, 0.4705, 0], ["Mn", "2b", 0, 0.6573, 0.5], ["Ge", "4c", 0.1267, 0.349, 0.4575], ["Ge", "4c", 0.1667, 0.9653, 0.5107], ["O", "4c", 0.0566, 0.6354, 0.2015], ["O", "4c", 0.059, 0.2946, 0.2004], ["O", "4c", 0.088, 0.8471, 0.6449], ["O", "4c", 0.0942, 0.4916, 0.6705], ["O", "4c", 0.1557, 0.1685, 0.6333], ["O", "4c", 0.1747, 0.9644, 0.1961], ["O", "4c", 0.2294, 0.4084, 0.3301]], "relaxed_in": "r²SCAN+U (U = 1.7 eV on Mn)", "starting_structure": "a guess, made by putting other elements into another crystal's structure, and relaxing or resizing it with learned potentials"}, "ground_state": {"method": "r²SCAN+U", "program": "dft", "energy_above_hull_meV_per_atom": 0, "band_gap_eV": 1.78, "magnetic_order": "ferromagnetic", "kind_of_order_is_decided_in_this_method": false}, "notes_on_the_results": {"notes": ["With 2% less and more volume (steps of 0.02 in ln V), and the shape and atoms relaxed, in the same magnetic order, the pressure changes by +1.95 and −1.75 GPa, which is a bulk modulus of 92.6 GPa. Each 1% of volume changes a by 0.35%, b by 0.27% and c by 0.38%, and the angles too.", "The r²SCAN+U gap changes by +20 meV when squeezed and by −19 meV when stretched, so dE/d ln V is −0.96 eV and dE/dP is 10.4 meV per GPa.", "The least direct gap changes by +18 meV when squeezed and by −17 meV when stretched, so its dE/d ln V is −0.89 eV and its dE/dP is 9.6 meV per GPa.", "The integral of the spin density's size, which is 0.37 μB per atom, changes by −0.24% when squeezed and by +0.24% when stretched, so d ln m/d ln V is 0.12. The net moment doesn't change.", "A slope of under 1 eV in the volume is within the method's error, so even its sign is unsure.", "The remaining notes are on the crystal's structure and ground state.", "The magnetic order is undecided, since the lowest states are too close to rank with confidence.", "The gap depends on the order: in r²SCAN+U and on the same k-points, another state, with opposed spins and no net moment, has a gap that is 0.13 eV wider."]}, "run_times": {"this_property": ["r²SCAN+U relaxation in a fixed cell, 7 runs (23 atoms, 120 k-points, spin-polarised): from 56 s (2 steps) to 2.4 min (6 steps) on 16 vCPUs (AMD EPYC), summing to 11 min.", "r²SCAN+U single point with band energies, 3 runs (23 atoms, 120 k-points, spin-polarised): from 46 s (bands at 39 k-points) to 49 s (bands at 38 k-points) on 16 vCPUs, summing to 2.4 min.", "Together these used 3.6 vCPU-hours."]}}